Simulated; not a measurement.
{"formula": "TiS", "space_group": "I4_1md", "property": "Bader charges", "method": {"name": "r²SCAN, with Bader's analysis of the density", "program": "our DFT code", "known_error": "In our tests on over 100 crystals, our DFT code's and VASP's mean charges of an element differed by 0.01 e in the median, and by about 0.3 e at most, in perchlorates, where our DFT code's match a calculation with all the electrons."}, "notes": ["A Bader charge is not an oxidation state: in a salt it's usually smaller, and in an alloy it also counts how the atoms share the space.", "Our own script averages the atoms' charges, and gives any maximum of the density on a bond between two like atoms of a non-metal or metalloid to those atoms.", "Electrons between the atoms, as in an electride, count as an atom's unless the density has a maximum there."], "caution": "The crystal's structure or ground state is in some doubt; see the notes after the results.", "structure": {"cell": {"a": 3.23, "c": 11.348}, "sites": [["Ti", "4a", 0, 0, 0], ["S", "4a", 0, 0, 0.416]], "relaxed_in": "r²SCAN", "starting_structure": "a calculated one from the Alexandria database"}, "values": {"mean_charges_e": {"Ti": 1.37, "S": -1.37}, "mean_basin_volumes_Å3": {"Ti": 10.6, "S": 19.0}}, "ground_state": {"method": "r²SCAN", "program": "our DFT code", "energy_above_hull_meV_per_atom": 9, "magnetic_order": "none"}, "notes_on_the_results": {"notes": ["The remaining notes are on the crystal's structure and ground state.", "The crystal lies 9 meV per atom above another structure of this formula, one from the Materials Project in space group P-6m2.", "The ground state's bands, in r²SCAN, touch or overlap only slightly, and that functional can close a real gap."]}, "run_times": {"this_property": ["Our DFT code, r²SCAN single point with Bader charges (4 atoms, 3,888 k-points): 15 s on 4 vCPUs (AMD EPYC)."]}}